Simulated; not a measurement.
{"formula": "YOs2", "space_group": "P6_3/mmc", "property": "relaxed structure and ground state", "method": {"name": "vdW-DF3-opt2", "program": "VASP 6.6.1", "in_general": "The crystal is relaxed with density functional theory in VASP, a plane-wave PAW code, using vdW-DF3-opt2, a nonlocal van der Waals functional, with spin. DFT starts from a learned potential's guess (PET-MAD or PET-OMat) where that lies near the starting structure, and from the starting structure too where the guess goes far. A few collinear magnetic orders are tried wherever a moment survives, and the relaxation keeps the starting symmetry unless such an order lowers it. All this is at 0 K, for perfectly ordered crystals, without zero-point energy, spin–orbit coupling or a Hubbard U. VASP gives the energies, forces and stresses, and our own optimiser moves the atoms and the cell, with the stress corrected for the finite cutoff."}, "structure": {"cell": {"a": 5.283, "c": 8.841}, "sites": [["Y", "4f", "1/3", "2/3", 0.0655], ["Os", "2a", 0, 0, 0], ["Os", "6h", 0.8287, 0.6574, 0.25]], "relaxed_in": "vdW-DF3-opt2", "starting_structure": "a calculated one from the Materials Project", "before_relaxation": {"space_group": "P6_3/mmc", "cell": {"a": 5.278, "c": 8.931}, "sites": [["Y", "4f", "1/3", "2/3", 0.0657], ["Os", "2a", 0, 0, 0], ["Os", "6h", 0.8288, 0.6576, 0.25]]}}, "values": {"volume_Å3_per_atom": 17.81, "density_g_per_cm3": 14.59, "formation_energy_eV_per_atom": -0.318, "band_gap_eV": 0.0, "magnetic_order": "none"}, "notes_on_the_results": {"notes": ["Relaxed YOs₂: space group P6_3/mmc, 12 atoms in the primitive cell, 17.81 Å³ per atom, 14.59 g/cm³", "Neighbours: Y has 12 Os (9 at 3.10 and 3 at 3.16 Å) and 4 Y at 3.26 Å. Os1 has 6 Os at 2.71 Å and 6 Y at 3.10 Å [icosahedron]. Os2 has 6 Os (2 at 2.57 and 4 at 2.71 Å) and 6 Y (4 at 3.10 and 2 at 3.16 Å) [icosahedron].", "Formation energy: −0.318 eV per atom, from hcp Y (space group P6_3/mmc) and hcp Os (space group P6_3/mmc).", "Magnetism: no moments. No lower state came from starting with parallel or opposed spins.", "Band gap (vdW-DF3-opt2): none, so it is a metal. The density of states at the Fermi level, averaged over about 0.1 eV, is 1.14 per eV per atom."]}, "run_times": {"this_calculation": ["VASP, vdW-DF3-opt2 single point, 10 runs (12 atoms): from 62 s (144 k-points, light settings) to 5.2 min (144 k-points, spin-polarised, light settings) on 16 vCPUs, summing to 24 min.", "The learned potential PET-OMat, finite-difference Hessian to precondition DFT's relaxation, 2 runs (12 atoms): 9 to 10 s each on 4 vCPUs (AMD EPYC).", "VASP, vdW-DF3-opt2 relaxation, 2 runs (12 atoms): 6.4 min (320 k-points, 3 steps) and 10 min (144 k-points, 5 steps) on 16 vCPUs.", "VASP, vdW-DF3-opt2 single point with band energies (12 atoms, 320 k-points, bands at 64 k-points): 6.0 min on 16 vCPUs (Intel Xeon).", "Together these used 13 vCPU-hours."]}}